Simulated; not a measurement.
{"formula": "Rb2PdF5", "space_group": "P4/mmm", "property": "magnetic ground state among collinear orders", "method": {"name": "r²SCAN", "program": "dft", "known_error": "On insulators without a U in our tests, it told rightly whether a magnet has a net moment or is an antiferromagnet in 124 of 135, missed measured ordered moments by 0.4 μB on average, and gave an order to 9 of 22 that really have none. Its competing phases and elements may have used any of our builds. Put on one zero, their energies agreed within 0.13 meV per atom in nine of ten, but about one magnetic run in fifty ended in another state."}, "notes": ["The moments are spins alone, and a site's is that within a sphere whose radius is about 0.4 of its atom's shortest bond."], "caution": "Some of these results are doubtful; see the notes after them.", "values": {"magnetic_order": "antiferromagnetic", "kind_of_order_is_decided_in_this_method": true, "net_moment_μB_per_formula_unit": 0.0, "site_moments_μB": {"Pd": [0.42, -0.42]}, "list_of_orders": [{"order": "the ground state's order (spins opposed in all of the Pd–Pd pairs at 4.22 Å and all at 6.05 Å)", "energy_meV_per_magnetic_atom": -72}, {"order": "spins opposed in all of the Pd–Pd pairs at 4.22 Å and half at 6.05 Å", "energy_meV_per_magnetic_atom": -72}, {"order": "spins opposed in all of the Pd–Pd pairs at 4.22 Å and none at 6.05 Å", "energy_meV_per_magnetic_atom": -72}, {"order": "spins opposed in none of the Pd–Pd pairs at 4.22 Å and all at 6.05 Å (0.2 μB on Pd)", "energy_meV_per_magnetic_atom": -25}, {"order": "no moments", "energy_meV_per_magnetic_atom": 0}]}, "structure": {"cell": {"a": 6.042, "c": 4.233}, "sites": [["Rb", "2e", 0, 0.5, 0.5], ["Pd", "1a", 0, 0, 0], ["F", "1b", 0, 0, 0.5], ["F", "4j", 0.2294, 0.2294, 0]], "relaxed_in": "r²SCAN", "starting_structure": "a calculated one from the Alexandria database"}, "ground_state": {"method": "r²SCAN", "program": "dft", "energy_above_hull_meV_per_atom": 2}, "notes_on_the_results": {"notes": ["By their coarse meshes of k-points, the list's energies can be several meV off.", "Spins are opposed in all of the Pd–Pd pairs at 4.23 Å and in all at 6.04 Å. The spins form alternating (111) layers, 3.0 Å apart. The pairs that F bridges at over 140° are Pd–F–Pd at 4.23 Å (180°), all opposed.", "This is the lowest state found from nine collinear starts. The list's distances and energies, per Pd, are from rougher runs with fewer k-points, on the structure relaxed from parallel spins. With the two compared states relaxed and with the full k-points, this state lies 58 meV per Pd below the state without moments. The list leaves out further states, from −25 up. In the list, the states at −25 and 0 are metals.", "Without a U, the gap in r²SCAN of a compound with moments on an open d shell can be several times too narrow."]}}